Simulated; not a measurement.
{"formula": "GeSiO4", "space_group": "P3_121", "property": "quasiparticle band gap", "method": {"name": "G₀W₀ from r²SCAN, without phonons or spin–orbit coupling, but for the values that name the coupling", "program": "dft", "known_error": "In our tests on 11 crystals to which it gave over 7 eV, G₀W₀ from r²SCAN missed the measured band gap by 0.45 eV on average and by up to 0.9, and was too wide in all five oxides and too narrow in three of four fluorides."}, "notes": ["Those differ slightly, which adds to the error of any difference between the runs, and can by itself fail a check.", "For the gap with spin–orbit coupling, each band edge is moved as the coupling moves it in r²SCAN.", "Excitons absorb light below this gap: by some tens of meV in a covalent semiconductor, by up to several tenths of an eV in an oxide, and by 1 to 4 eV where molecular ions or separate groups, such as NO₂⁻ or VO₄³⁻, hold them.", "The DFT code gives the quasiparticle levels, and our own scripts extrapolate them in plane waves and k-points and interpolate them onto a denser mesh of k-points."], "structure": {"cell": {"a": 4.95, "c": 11.063}, "sites": [["Ge", "3a", 0.4577, 0, "1/3"], ["Si", "3b", 0.4588, 0, "5/6"], ["O", "6c", 0.1063, 0.7015, 0.2791], ["O", "6c", 0.1254, 0.7195, 0.7867]], "relaxed_in": "r²SCAN", "starting_structure": "an ordered model of a disordered alloy, made by putting other elements into a structure from the Materials Project or the Crystallography Open Database and relaxing it with the learned potential PET-OMat"}, "values": {"band_gap_eV": 8.19, "gap_type": "indirect", "valence_top_at": "K", "conduction_bottom_at": "Γ", "least_direct_gap_eV": 8.29, "least_direct_gap_at": "Γ", "numerical_error_eV": 0.08, "quasiparticle_weight_at_valence_top": 0.81, "quasiparticle_weight_at_conduction_bottom": 0.86, "gap_between_the_same_states_in_r²SCAN_eV": 5.27, "gap_between_the_same_states_with_bare_exchange_eV": 15.5, "band_gap_with_spin_orbit_eV": 8.19, "least_direct_gap_with_spin_orbit_eV": 8.29}, "ground_state": {"method": "r²SCAN", "program": "dft", "energy_above_hull_meV_per_atom": 41, "band_gap_eV": 5.27, "magnetic_order": "none"}, "notes_on_the_results": {"notes": ["On 36 k-points, with the screening and the empty bands cut off at 100 eV, G₀W₀'s gap is an unconverged 7.75 eV. Extrapolating the mesh, from 9 and 36 points, changes that by −0.01 eV. Extrapolating the basis, by runs with harder PAW files and cutoffs of up to 260 eV on a coarser mesh, and by a remainder that is fitted to higher cutoffs in small cells, changes it by +0.45 eV. The numerical error is about ±0.08 eV, mostly from the basis.", "Spin–orbit coupling changes r²SCAN's gap by under 0.02 eV."]}, "run_times": {"this_property": ["G₀W₀@r²SCAN quasiparticle energies with their ground state, 2 runs (18 atoms, 596 bands, 100 eV screening cutoff): 19 s (9 k-points) and 22 s (3 k-points) on 4 vCPUs.", "G₀W₀@r²SCAN quasiparticle energies with their ground state (18 atoms, 36 k-points, 596 bands, 100 eV screening cutoff): 16 s on 16 vCPUs (AMD EPYC).", "G₀W₀@r²SCAN quasiparticle energies with their ground state, 2 runs (18 atoms, 3 k-points): 3.0 min (636 bands, 105 eV screening cutoff) and 6.3 min (1,193 bands, 165 eV screening cutoff) on 4 vCPUs.", "G₀W₀@r²SCAN quasiparticle energies with their ground state (18 atoms, 3 k-points, 2,298 bands, 260 eV screening cutoff): 5.3 min on 16 vCPUs (AMD EPYC).", "r²SCAN single point with band energies (18 atoms, 50 k-points, bands at 5 k-points): 11 s on 4 vCPUs (AMD EPYC).", "r²SCAN+SOC single point with band energies (18 atoms, 50 k-points, with a search for the band edges over many further k-points): 10 s on 16 vCPUs (AMD EPYC).", "Together these used 2.2 vCPU-hours."]}}